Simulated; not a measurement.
{"formula": "Cs2DyCl5", "space_group": "Pnma", "property": "relaxed structure and formation energy", "method": {"name": "r²SCAN+rVV10", "program": "our DFT code", "known_error": "On compounds with a large volume per atom in our tests, it missed measured formation enthalpies by 0.06 eV per atom and volumes by 1.7% on average. Its competing phases and elements may have used any of our builds. Put on one zero, their energies agreed within 0.13 meV per atom in nine of ten, but about one magnetic run in fifty ended in another state."}, "notes": ["The hull is built from a list of measured and predicted phases of these elements, in the same method. Most of those were relaxed by a learned potential and then loosely by DFT, which in a few left the potential's cell as it was.", "A label such as Cs1 counts that element's sites, in the structure's order.", "The formation energy is relative to bcc Cs, hcp Dy (taken without spin, though weak 5d moments would lower that metal by about 20 meV per atom in r²SCAN with 4f frozen) and Cl₂ molecules.", "Our list of phases has no other structure of this formula, so none was compared.", "Dy is calculated as trivalent, with its 4f electrons held in the core, so their moment and levels are left out. Its PAW file is pslibrary's, regenerated with an added f projector that was set by agreement with VASP.", "Holding 4f in the core leaves false steps in formation energy from one lanthanide to the next. The energy above the hull mostly cancels these steps. A frozen 4f shell overstates the lanthanides' contraction. In our r²SCAN tests against measured cells, insulators' volumes were typically 2% too large with Pr or Nd and 1 to 2% too small with Dy to Tm, against 0.5% too large with Y, La or Lu.", "The gap in r²SCAN+rVV10 is usually too narrow, but the 4f levels that are left out, above all Pr's and Tb's, can really lie inside a wide gap, and make the real one narrower still."], "caution": "Some of these results are doubtful; see the notes after them.", "structure": {"cell": {"a": 9.359, "b": 7.399, "c": 15.139}, "sites": [["Cs", "4c", 0.029, 0.25, 0.2087], ["Cs", "4c", 0.3299, 0.25, 0.9157], ["Dy", "4c", 0.3162, 0.25, 0.5668], ["Cl", "4a", 0, 0, 0], ["Cl", "4c", 0.205, 0.25, 0.4075], ["Cl", "4c", 0.4837, 0.25, 0.7029], ["Cl", "8d", 0.1577, 0.5093, 0.6204]], "relaxed_in": "r²SCAN+rVV10", "before_relaxation": {"source": "a measured one from the Crystallography Open Database", "space_group": "Pnma", "cell": {"a": 9.549, "b": 7.498, "c": 15.231}, "sites": [["Cs", "4c", 0.0247, 0.25, 0.213], ["Cs", "4c", 0.3345, 0.25, 0.9158], ["Dy", "4c", 0.3201, 0.25, 0.5664], ["Cl", "4a", 0, 0, 0], ["Cl", "4c", 0.2099, 0.25, 0.4081], ["Cl", "4c", 0.4848, 0.25, 0.7023], ["Cl", "8d", 0.1632, 0.507, 0.62]]}}, "values": {"formation_energy_eV_per_atom": -2.607, "energy_above_hull_meV_per_atom": 0, "band_gap_eV": 5.28, "gap_is_direct": true, "least_direct_gap_eV": 5.28, "density_g_per_cm3": 3.84, "volume_Å3_per_atom": 32.76, "magnetic_order_without_4f_moments": "none", "dimensions_of_bonding": 3, "is_polar": false, "nearest_neighbours_Å": {"Dy–Cl": 2.56, "Cs–Cl": 3.43}, "neighbours": {"Cs1": "10 Cl at 3.43 to 3.70 Å", "Cs2": "10 Cl at 3.53 to 3.82 Å [1 more Cl at 4.41 Å]", "Dy": "6 Cl at 2.56 to 2.72 Å [DyCl₆ octahedron, angles 85 to 97°]", "Cl1": "2 Dy at 2.72 Å (180° apart) and 4 Cs (2 at 3.67 and 2 at 3.82 Å)", "Cl2, Cl3 and Cl4": "1 Dy at 2.56 to 2.63 Å and 4 Cs at 3.43 to 3.72 Å"}, "lowest_mixture_of_other_formulas": [{"formula": "Cs3Dy2Cl9", "space_group": "R-3c", "share_of_atoms": 0.583, "formation_energy_eV_per_atom": -2.633, "structure_is_by_analogy": true}, {"formula": "Cs3DyCl6", "space_group": "C2/c", "share_of_atoms": 0.417, "formation_energy_eV_per_atom": -2.569, "structure_is_by_analogy": true}], "energy_above_that_mixture_meV_per_atom": -1}, "measured": ["Measured at an unlisted temperature: a = 9.549 Å, b = 7.498 Å and c = 15.231 Å (Meyer, Zeitschrift für anorganische und allgemeine Chemie 469, 149, 1980; COD 1528733). The relaxed volume is 3.9% smaller. In the measured cell, the relaxed fractional coordinates put every atom within 0.08 Å of its measured place.", "Measured: volume 34.08 Å³/atom (diffraction)."], "notes_on_the_results": {"notes": ["A learned potential took the relaxation's first steps, and DFT finished it. Its relaxation looked for no distortion of lower symmetry, except any that an order of spins or orbitals brings. A separate calculation of its harmonic phonons, in the same method, gave an imaginary mode. That may mean that the crystal would distort at 0 K. These values are for the structure as given.", "Through its 6 Cl, Dy shares corners with 2 Dy (Dy–Cl–Dy 180°). That count leaves out Cs.", "The relaxed crystal is itself among the listed phases, one from the Materials Project, and the Materials Project or the COD lists a sample in its space group.", "No moments survive from a start with parallel spins.", "The band gap is direct, at Γ."]}, "run_times": {"relaxation_and_ground_state": ["The learned potential PET-OMat, first guess at the structure, which DFT may not use (32 atoms): 8 s on 4 vCPUs (Intel Xeon).", "Our DFT code, r²SCAN+rVV10 single point, 2 runs (32 atoms): 19 s (12 k-points, spin-polarised) and 21 s (48 k-points) on 16 vCPUs (AMD EPYC).", "Our DFT code, r²SCAN+rVV10 relaxation (32 atoms, 12 k-points, 6 steps): 22 s on 16 vCPUs (AMD EPYC).", "Our DFT code, r²SCAN+rVV10 single point with band energies, 2 runs (32 atoms, 12 k-points): 19 s (bands at 4 k-points) and 24 s (bands at 28 k-points) on 16 vCPUs (AMD EPYC).", "Together these used 29 vCPU-minutes."]}}